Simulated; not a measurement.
{"formula": "CdS", "space_group": "P6_3mc", "property": "the elastic constants, and the bulk, shear and Young's moduli", "method": {"name": "small strains, starting from the crystal as relaxed in RPBE", "program": "our DFT code", "run_in": "RPBE", "as_run": ["Our DFT code strained the relaxed crystal, in RPBE."], "in_general": "The cell is strained slightly along each independent direction, its atoms are relaxed, and the elastic constants are read from the stresses, in the ground state's own method and magnetic order. The moduli are Hill's means for a dense polycrystal at 0 K. They say how a perfect crystal gives at first, and nothing of when it yields or breaks. Our DFT code, VASP or ABINIT gives the forces and stresses, and our own scripts fit the constants to them. Outside our DFT code they also relax the atoms, and they correct VASP's stress for its cutoff."}, "notes": ["Our DFT code strained the relaxed crystal, in RPBE."], "values": {"bulk_modulus_in_GPa": 47, "shear_modulus_in_GPa": 17, "Young's_modulus_in_GPa": 46}, "structure": {"cell": {"a": 4.254, "c": 6.919}, "sites": [["Cd", "2b", "1/3", "2/3", 0], ["S", "2b", "1/3", "2/3", 0.377]], "relaxed_in": "RPBE", "starting_structure": "a measured one from the Crystallography Open Database"}, "notes_on_the_results": {"notes": ["Elastic constants in GPa (atoms relaxed under strains of about 1%, x along a and y in the plane of a and b): C₁₁ = 71.6, C₁₂ = 38.2, C₁₃ = 31.1, C₃₃ = 78.4, C₄₄ = 15.1.", "A polycrystal, by Hill's mean: bulk modulus 46.9 GPa, shear modulus 17.2 GPa, Young's modulus 46.0 GPa, Poisson's ratio 0.34."]}, "run_times": {"this_calculation": ["Our DFT code, RPBE relaxation in a fixed cell for the elastic constants, 5 runs (4 atoms, 245 k-points, 3 steps): 4 to 18 s each on 4 vCPUs (Intel Xeon), summing to 50 s."]}}